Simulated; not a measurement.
{"formula": "Hf2Pd5Pt5", "space_group": "C2/m", "property": "plasma frequency and Fermi velocity", "method": {"name": "r²SCAN", "program": "The DFT code and BoltzTraP2 26.3.1", "known_error": "In our tests on 28 metals, its plasma frequencies missed the measured ones by 13% in the median and were mostly too high, most of all in the magnets Fe and FeSn, at 1.7 and 2.6 times the measured."}, "notes": ["BoltzTraP2 interpolated the bands from 5931 irreducible k-points. The sums over the Fermi surface are at 300 K, without spin–orbit coupling. The plasma frequency is Drude's, unscreened. All electrons are taken to have one mean free path λ, which isn't calculated. Correlations that make electrons heavier are left out."], "values": {"plasma_frequency_eV": 3.38, "rms_fermi_velocity_1e5_m_per_s": 3.31, "resistivity_times_mean_free_path_1e-16_ohm_m2": 16.4, "lowest_plasma_frequency_eV": 3.15, "highest_plasma_frequency_eV": 3.57, "resistivity_times_mean_free_path_along_best_axis_1e-16_ohm_m2": 15.7, "resistivity_times_mean_free_path_along_worst_axis_1e-16_ohm_m2": 18.0}, "structure": {"cell": {"a": 11.876, "b": 3.951, "c": 8.922, "beta": 115.72}, "sites": [["Hf", "4i", 0.0841, 0, 0.7529], ["Pd", "2a", 0, 0, 0], ["Pd", "4i", 0.1675, 0, 0.5009], ["Pd", "4i", 0.2538, 0, 0.2529], ["Pt", "2d", 0, 0.5, 0.5], ["Pt", "4i", 0.334, 0, 0.9963], ["Pt", "4i", 0.4185, 0, 0.7474]], "relaxed_in": "r²SCAN", "starting_structure": "a calculated one from the Alexandria database"}, "ground_state": {"method": "r²SCAN", "program": "dft", "energy_above_hull_meV_per_atom": 19, "magnetic_order": "none"}, "notes_on_the_results": {"notes": ["The plasma frequency is 3.57 eV normal to the ab plane, 3.40 along b and 3.15 along a, with a root mean square of 3.38. On their own k-mesh, these sums have 0.63 states per eV and atom at the Fermi level.", "The resistivity times λ is 15.7 × 10⁻¹⁶ Ω m² normal to the ab plane, 15.8 along b and 18.0 along a, with a harmonic mean of 16.4."]}, "run_times": {"this_property": ["r²SCAN single point with band energies, 17 runs (12 atoms, 240 k-points): from 17 s (bands at 125 k-points) to 53 s (bands at 745 k-points) on 16 vCPUs (AMD EPYC), summing to 9.7 min.", "BoltzTraP2, band interpolation and Boltzmann transport, 4 runs (12 atoms, 7 bands): from 4 s (125 irreducible k-points) to 34 s (2,235 irreducible k-points) on 4 vCPUs (AMD EPYC), summing to 50 s.", "BoltzTraP2, band interpolation and Boltzmann transport (12 atoms, 7 bands, 5,931 irreducible k-points): 90 s on 32 vCPUs (AMD EPYC).", "Together these used 3.5 vCPU-hours."]}}